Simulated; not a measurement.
{"formula": "BaZnO2", "space_group": "P3_121", "property": "dielectric response", "method": {"name": "r²SCAN perturbation theory, at 0 K", "program": "dft", "known_error": "In our tests against measurements, in r²SCAN, electronic permittivities of main-group and closed-shell compounds were typically 4% too high (65 crystals), and static ones under 20 were 4% off (85, mostly measured at room temperature)."}, "notes": ["The indices and the reflectance, at normal incidence, hold well below the gap and above the vibrations, and the polarisability is by Clausius and Mossotti's relation. A single permittivity is a mean over directions, and the single index and the reflectance follow from the mean electronic permittivity. The principal indices are listed lowest first, and the birefringence is their spread.", "Tensors have x along a and y in the plane of a and b, and a Born tensor is that of the atom at its site's listed position, with a row for each direction of the field.", "The listed frequencies are harmonic, at Γ and transverse, with each degenerate set given once. Stability away from Γ wasn't calculated.", "The static permittivity is for a cell that keeps its shape, so it leaves out any part from a piezoelectric strain.", "The remaining notes are on the crystal's structure and ground state.", "The gap in r²SCAN is typically 20 to 30% too narrow, by our tests."], "values": {"static_permittivity": 13.6, "electronic_permittivity": 3.88, "ionic_permittivity": 9.72, "refractive_index": 1.97, "principal_refractive_indices": [1.965, 1.965, 1.977], "birefringence": 0.012, "reflectance_below_the_gap": 0.106, "electronic_polarisability_Å3_per_formula_unit": 7.85, "static_permittivity_tensor": [[13.2, 0, 0], [0, 13.2, 0], [0, 0, 14.4]], "electronic_permittivity_tensor": [[3.86, 0, 0], [0, 3.86, 0], [0, 0, 3.91]], "born_charges_e": [{"site": "Ba", "mean": 2.65, "tensor": [[2.35, 0, 0], [0, 2.95, -0.03], [0, -0.01, 2.63]]}, {"site": "Zn", "mean": 1.94, "tensor": [[1.75, 0, 0], [0, 2.12, -0.1], [0, -0.25, 1.94]]}, {"site": "O", "mean": -2.29, "tensor": [[-2.21, -0.46, 0.25], [-0.3, -2.37, 0.17], [0.15, 0.21, -2.29]]}], "infrared_active_frequencies_cm-1": [76, 98, 109, 138, 138, 166, 190, 210, 217, 227, 259, 261, 269, 323, 512, 548, 629], "permittivity_that_each_adds": [0.23, 0.08, 0.0, 1.06, 1.05, 1.36, 0.46, 0.01, 0.6, 1.1, 0.62, 2.3, 0.18, 0.02, 0.52, 0.14, 0.0], "other_optical_frequencies_cm-1": [97, 136, 225, 278, 506], "highest_polar_longitudinal_frequency_cm-1": 630}, "structure": {"cell": {"a": 5.881, "c": 6.729}, "sites": [["Ba", "3a", 0.346, 0, "1/3"], ["Zn", "3b", 0.4162, 0, "5/6"], ["O", "6c", 0.1272, 0.7036, 0.9593]], "relaxed_in": "r²SCAN", "starting_structure": "a measured one from the Crystallography Open Database"}, "ground_state": {"method": "r²SCAN", "program": "dft", "energy_above_hull_meV_per_atom": 0, "magnetic_order": "none"}, "notes_on_the_results": {"notes": ["Of the 9.72 that the ions add to the mean permittivity, 2.30 comes from the vibration at 261 cm⁻¹ (kinetic energy 67% O and 31% Zn), 1.36 from that at 166 cm⁻¹ (44% Zn, 40% O and 15% Ba) and 1.10 from that at 227 cm⁻¹ (62% Zn and 35% O). The lowest vibration that adds 0.1 or more is at 76 cm⁻¹ (76% Ba, 14% Zn and 10% O), and adds 0.23. The polar vibrations' mean frequency, weighted by what each adds and taken over inverse squares, is 179 cm⁻¹.", "The lowest optical vibration's kinetic energy is 76% Ba, 14% Zn and 10% O, and the highest one's 97% O."]}, "run_times": {"this_property": ["r²SCAN DFPT Γ-point phonons, permittivity and Born charges with their ground state (12 atoms, 100 k-points, 144-point k-mesh for the field's response in a reduced basis): 3.6 min on 16 vCPUs (AMD EPYC)."]}}